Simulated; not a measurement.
{"series": "decomposition of an adsorbed fragment, as the reaction changes (crystal: Si; face: (001)-2×1; cover of the other sites: none; top layers: with its top layer of Ge; bridging neighbouring atoms of two dimers in one row (Ge and Ge))", "what_changes": "the reaction", "about": "These values are gathered from the members' own records, and the series may have further members that aren't given here. A pair of members is compared in the methods that have both. The methods disagree on it if two put it in opposite orders, each by more than any stated margin, and it's otherwise too close to tell if one is within that margin. Signs are counted likewise. A percentage is null where the mean size is within the margin. Agreement between methods doesn't show that they're right.", "quantities": [{"quantity": "the barrier from the lowest earlier minimum on the surface to the saddle, in eV", "methods_and_checks": ["Plane-wave PAW DFT on slabs in the DFT code, with no zero-point terms. A learned potential proposed the structures, r²SCAN+rVV10 converged them, and any other method is a single point on those. This sort of step missed our check against measurements. Against a barrier that we estimated from the measured lifetime of SiH₃ on Si(001) and an assumed prefactor, with zero-point terms added and the lowest of our mechanisms, r²SCAN+rVV10 was 0.34 eV too low (36% of its size). On the same structures the error was 0.34 eV (37%) in HSE06-D3(BJ), 0.53 eV (56%) in rev-vdW-DF2, 0.40 eV (43%) in RPBE. RPBE has no dispersion term, so can put a state that dispersion binds, as it does a large adsorbed molecule, far too high. The methods' agreement is therefore also counted without it."], "members": [{"member": "BCl* → B* + Cl*", "note": "Its own record lists a doubt.", "r²SCAN+rVV10": 1.27, "HSE06-D3(BJ)": 1.42, "rev-vdW-DF2": 1.12, "RPBE": 1.17}, {"member": "BH* → B* + H*", "note": "Its own record lists a doubt.", "r²SCAN+rVV10": 2.58, "HSE06-D3(BJ)": 2.82, "rev-vdW-DF2": 2.4, "RPBE": 2.44}, {"member": "GeH₂* → GeH* + H*", "note": "Its own record lists a doubt.", "r²SCAN+rVV10": 1.02, "HSE06-D3(BJ)": 1.17, "rev-vdW-DF2": 0.95, "RPBE": 1.02}, {"member": "PH* → P* + H*", "note": "Other bonds changed too, so its value isn't this step's."}, {"member": "SiCl₂* → SiCl* + Cl*", "r²SCAN+rVV10": 0.73, "HSE06-D3(BJ)": 0.72, "rev-vdW-DF2": 0.63, "RPBE": 0.65}, {"member": "SiHCl* → SiCl* + H*", "r²SCAN+rVV10": 0.99, "HSE06-D3(BJ)": 1.03, "rev-vdW-DF2": 0.9, "RPBE": 0.85}, {"member": "SiHCl* → SiH* + Cl*", "r²SCAN+rVV10": 1.02, "HSE06-D3(BJ)": 1.05, "rev-vdW-DF2": 0.87, "RPBE": 1.0}, {"member": "SiH₂* → SiH* + H*", "r²SCAN+rVV10": 1.21, "HSE06-D3(BJ)": 1.25, "rev-vdW-DF2": 1.15, "RPBE": 1.21}], "agreement": {"margin": 0.03, "all methods but RPBE": {"on_each_member's_sign": {"agree": 7, "disagree": 0}, "on_each_pair's_order": {"agree": 17, "disagree": 0, "too_close_to_tell": 4}}, "all methods": {"on_each_member's_sign": {"agree": 7, "disagree": 0}, "on_each_pair's_order": {"agree": 17, "disagree": 1, "too_close_to_tell": 3}}, "HSE06-D3(BJ) against r²SCAN+rVV10": {"on_each_member's_sign": {"agree": 7, "disagree": 0}, "on_each_pair's_order": {"agree": 18, "disagree": 0, "too_close_to_tell": 3}, "mean_difference": 0.0914, "mean_absolute_difference_as_percent_of_the_mean_size": 7.5, "mean_absolute_difference_in_changes_between_members_as_percent_of_their_mean_size": 17.5}, "rev-vdW-DF2 against r²SCAN+rVV10": {"on_each_member's_sign": {"agree": 7, "disagree": 0}, "on_each_pair's_order": {"agree": 17, "disagree": 0, "too_close_to_tell": 4}, "mean_difference": -0.114, "mean_absolute_difference_as_percent_of_the_mean_size": 9.1, "mean_absolute_difference_in_changes_between_members_as_percent_of_their_mean_size": 9.2}, "RPBE against r²SCAN+rVV10": {"on_each_member's_sign": {"agree": 7, "disagree": 0}, "on_each_pair's_order": {"agree": 17, "disagree": 1, "too_close_to_tell": 3}, "mean_difference": -0.0686, "mean_absolute_difference_as_percent_of_the_mean_size": 5.4, "mean_absolute_difference_in_changes_between_members_as_percent_of_their_mean_size": 12.4}}}, {"quantity": "the largest rise on the whole way from the reactants to the products, any desorption included, in eV", "methods_and_checks": ["Plane-wave PAW DFT on slabs in the DFT code, with no zero-point terms. A learned potential proposed the structures, r²SCAN+rVV10 converged them, and any other method is a single point on those. This sort of step missed our check against measurements. Against a barrier that we estimated from the measured lifetime of SiH₃ on Si(001) and an assumed prefactor, with zero-point terms added and the lowest of our mechanisms, r²SCAN+rVV10 was 0.34 eV too low (36% of its size). On the same structures the error was 0.34 eV (37%) in HSE06-D3(BJ), 0.53 eV (56%) in rev-vdW-DF2, 0.40 eV (43%) in RPBE. RPBE has no dispersion term, so can put a state that dispersion binds, as it does a large adsorbed molecule, far too high. The methods' agreement is therefore also counted without it."], "members": [{"member": "BCl* → B* + Cl*", "note": "Its own record lists a doubt.", "r²SCAN+rVV10": 1.27, "HSE06-D3(BJ)": 1.42, "rev-vdW-DF2": 1.12, "RPBE": 1.17}, {"member": "BH* → B* + H*", "note": "Its own record lists a doubt.", "r²SCAN+rVV10": 2.58, "HSE06-D3(BJ)": 2.82, "rev-vdW-DF2": 2.4, "RPBE": 2.44}, {"member": "GeH₂* → GeH* + H*", "note": "Its own record lists a doubt.", "r²SCAN+rVV10": 1.02, "HSE06-D3(BJ)": 1.17, "rev-vdW-DF2": 0.95, "RPBE": 1.02}, {"member": "PH* → P* + H*", "note": "Other bonds changed too, so its value isn't this step's."}, {"member": "SiCl₂* → SiCl* + Cl*", "r²SCAN+rVV10": 0.73, "HSE06-D3(BJ)": 0.72, "rev-vdW-DF2": 0.63, "RPBE": 0.65}, {"member": "SiHCl* → SiCl* + H*", "r²SCAN+rVV10": 0.99, "HSE06-D3(BJ)": 1.03, "rev-vdW-DF2": 0.9, "RPBE": 0.85}, {"member": "SiHCl* → SiH* + Cl*", "r²SCAN+rVV10": 1.02, "HSE06-D3(BJ)": 1.05, "rev-vdW-DF2": 0.87, "RPBE": 1.0}, {"member": "SiH₂* → SiH* + H*", "r²SCAN+rVV10": 1.21, "HSE06-D3(BJ)": 1.25, "rev-vdW-DF2": 1.15, "RPBE": 1.21}], "agreement": {"margin": 0.03, "all methods but RPBE": {"on_each_member's_sign": {"agree": 7, "disagree": 0}, "on_each_pair's_order": {"agree": 17, "disagree": 0, "too_close_to_tell": 4}}, "all methods": {"on_each_member's_sign": {"agree": 7, "disagree": 0}, "on_each_pair's_order": {"agree": 17, "disagree": 1, "too_close_to_tell": 3}}, "HSE06-D3(BJ) against r²SCAN+rVV10": {"on_each_member's_sign": {"agree": 7, "disagree": 0}, "on_each_pair's_order": {"agree": 18, "disagree": 0, "too_close_to_tell": 3}, "mean_difference": 0.0914, "mean_absolute_difference_as_percent_of_the_mean_size": 7.5, "mean_absolute_difference_in_changes_between_members_as_percent_of_their_mean_size": 17.5}, "rev-vdW-DF2 against r²SCAN+rVV10": {"on_each_member's_sign": {"agree": 7, "disagree": 0}, "on_each_pair's_order": {"agree": 17, "disagree": 0, "too_close_to_tell": 4}, "mean_difference": -0.114, "mean_absolute_difference_as_percent_of_the_mean_size": 9.1, "mean_absolute_difference_in_changes_between_members_as_percent_of_their_mean_size": 9.2}, "RPBE against r²SCAN+rVV10": {"on_each_member's_sign": {"agree": 7, "disagree": 0}, "on_each_pair's_order": {"agree": 17, "disagree": 1, "too_close_to_tell": 3}, "mean_difference": -0.0686, "mean_absolute_difference_as_percent_of_the_mean_size": 5.4, "mean_absolute_difference_in_changes_between_members_as_percent_of_their_mean_size": 12.4}}}, {"quantity": "the reaction energy, in eV", "methods_and_checks": ["Plane-wave PAW DFT on slabs in the DFT code, with no zero-point terms. A learned potential proposed the structures, r²SCAN+rVV10 converged them, and any other method is a single point on those. This sort of step missed our check against measurements. Against a barrier that we estimated from the measured lifetime of SiH₃ on Si(001) and an assumed prefactor, with zero-point terms added and the lowest of our mechanisms, r²SCAN+rVV10 was 0.34 eV too low (36% of its size). On the same structures the error was 0.34 eV (37%) in HSE06-D3(BJ), 0.53 eV (56%) in rev-vdW-DF2, 0.40 eV (43%) in RPBE. RPBE has no dispersion term, so can put a state that dispersion binds, as it does a large adsorbed molecule, far too high. The methods' agreement is therefore also counted without it."], "members": [{"member": "BCl* → B* + Cl*", "note": "Its own record lists a doubt.", "r²SCAN+rVV10": 0.31, "HSE06-D3(BJ)": 0.41, "rev-vdW-DF2": 0.37, "RPBE": 0.23}, {"member": "BH* → B* + H*", "note": "Its own record lists a doubt.", "r²SCAN+rVV10": 0.75, "HSE06-D3(BJ)": 0.89, "rev-vdW-DF2": 0.83, "RPBE": 0.85}, {"member": "GeH₂* → GeH* + H*", "note": "Its own record lists a doubt.", "r²SCAN+rVV10": -0.61, "HSE06-D3(BJ)": -0.57, "rev-vdW-DF2": -0.58, "RPBE": -0.46}, {"member": "PH* → P* + H*", "note": "Its own record lists a doubt.", "r²SCAN+rVV10": -0.89, "HSE06-D3(BJ)": -0.84, "rev-vdW-DF2": -0.67, "RPBE": -0.71}, {"member": "SiCl₂* → SiCl* + Cl*", "r²SCAN+rVV10": 0.07, "HSE06-D3(BJ)": 0.06, "rev-vdW-DF2": 0.04, "RPBE": 0.19}, {"member": "SiHCl* → SiCl* + H*", "r²SCAN+rVV10": -0.24, "HSE06-D3(BJ)": -0.2, "rev-vdW-DF2": -0.2, "RPBE": -0.09}, {"member": "SiHCl* → SiH* + Cl*", "r²SCAN+rVV10": 0.25, "HSE06-D3(BJ)": 0.31, "rev-vdW-DF2": 0.22, "RPBE": 0.32}, {"member": "SiH₂* → SiH* + H*", "r²SCAN+rVV10": -0.28, "HSE06-D3(BJ)": -0.24, "rev-vdW-DF2": -0.21, "RPBE": -0.14}], "agreement": {"margin": 0.03, "all methods but RPBE": {"on_each_member's_sign": {"agree": 8, "disagree": 0}, "on_each_pair's_order": {"agree": 27, "disagree": 0, "too_close_to_tell": 1}}, "all methods": {"on_each_member's_sign": {"agree": 8, "disagree": 0}, "on_each_pair's_order": {"agree": 26, "disagree": 1, "too_close_to_tell": 1}}, "HSE06-D3(BJ) against r²SCAN+rVV10": {"on_each_member's_sign": {"agree": 8, "disagree": 0}, "on_each_pair's_order": {"agree": 28, "disagree": 0}, "mean_difference": 0.0575, "mean_absolute_difference_as_percent_of_the_mean_size": 14.1, "mean_absolute_difference_in_changes_between_members_as_percent_of_their_mean_size": 7.9}, "rev-vdW-DF2 against r²SCAN+rVV10": {"on_each_member's_sign": {"agree": 8, "disagree": 0}, "on_each_pair's_order": {"agree": 27, "disagree": 0, "too_close_to_tell": 1}, "mean_difference": 0.055, "mean_absolute_difference_as_percent_of_the_mean_size": 16.5, "mean_absolute_difference_in_changes_between_members_as_percent_of_their_mean_size": 13.6}, "RPBE against r²SCAN+rVV10": {"on_each_member's_sign": {"agree": 8, "disagree": 0}, "on_each_pair's_order": {"agree": 27, "disagree": 1}, "mean_difference": 0.104, "mean_absolute_difference_as_percent_of_the_mean_size": 29.1, "mean_absolute_difference_in_changes_between_members_as_percent_of_their_mean_size": 13.3}}}]}